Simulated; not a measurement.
{"material": "amorphous SiO₂/largely crystalline HfO₂ with an oxide layer of 50% Ac and 50% Sn", "family": "dipole layers between amorphous silica and largely crystalline hafnia", "design": {"dopant": "Ac", "codopant": "Sn", "share": 50}, "added_cations_1e14_per_cm2": {"Ac": 3.63, "Sn": 3.63}, "method": "Learned potentials made this structure. NEP89 quenched the two films, and PET-MAD relaxed them, and then, with every mass set to 25 u, melted the middle of the stack at 5000 K, held it at 3200 K for 4.5 ps, cooled it to 1400 K in 9 ps and then to 100 K, and relaxed it. r²SCAN at 500 eV (PAW, Γ point, dipole correction) then relaxed it for up to 12 steps, towards 0.12 eV/Å. Atoms tagged 0 stayed where the potentials put them, and those tagged 2 moved as one body. The undoped stacks' and crystalline oxides' values were calculated beforehand in the DFT code, with the same PAW files. A threshold shift is the vacuum step of a blank, which is the same stack with a layer of HfO₂, less this stack's.", "check_against_measurements": "This method missed its check: for six elements, differences between mean shifts were 0.32 V off, where 0.25 was allowed and predicting no change gives 0.44. That supports a large change's direction, and not its size. The other quantities are unchecked. No measured shift was compared for Ac. No measured shift was compared for Sn.", "limits": "There is no silicon channel, gate metal or fixed charge, and the layer was put at the interface by hand. The potentials have no explicit long-range electrostatics. PET-MAD's energies favour large dipoles more than r²SCAN's do, so it probably exaggerates differences between layers. The slab's free faces can set its gap. The melt's height is fixed by an assumed volume for each oxide, which the added thickness mostly repeats.", "note": "This is one small glass. Its step scatters from glass to glass by 0.6 to 1.2 V, depending on the layer, so only the mean of many is a prediction. A state's shares are as the DFT code divides it among the atoms, and another division would give other shares.", "zero_of_the_shifts": "The blank only adds HfO₂ to HfO₂, which should shift nothing, yet its vacuum step lies 0.26 ± 0.05 V from that of the stack with no layer, for an unknown cause. So the zero of these shifts is unsure by about that much, and those from the blank were mostly more negative than the measured ones.", "threshold_shift_of_all_cells_V": {"mean": -0.503, "standard_error": 0.077, "cells": 111, "mean_from_the_stack_with_no_layer": -0.244}, "r2SCAN": {"vacuum_step_hafnia_less_silica_eV": -0.686, "slab_gap_eV": 3.416, "highest_filled_state_shares": {"Si": 0.0, "O": 0.95, "Hf": 0.05, "Ac": 0.0, "Sn": 0.0}, "lowest_empty_state_shares": {"Si": 0.04, "O": 0.6, "Hf": 0.07, "Ac": 0.04, "Sn": 0.25}, "threshold_shift_V": -1.405, "largest_force_left_eV_per_angstrom": 0.063, "dopants": {"Ac": {"effective_coordination_number": 5.7, "oxygen_bond_angstrom": 2.55, "share_of_its_oxygens_on_Si": 0.41, "share_of_its_oxygens_on_Hf": 0.59}, "Sn": {"effective_coordination_number": 5.11, "oxygen_bond_angstrom": 2.022, "share_of_its_oxygens_on_Si": 0.58, "share_of_its_oxygens_on_Hf": 0.26}}, "Si_O_Si_bridges": 40, "oxygens_on_one_Si": 16, "O_O_bonds": 0}, "structure_from_the_learned_potentials": {"cell_angstrom": [10.5, 10.5, 30.0], "elements": "Si O Si Si Si O O O O Si O O Si O O O O O Si O O Si O O Si Si O Si O Si O O O O Si O O Si O Si O O O Si Si O Si Si Si O Si O O O Si O O O O O O O O Si O O O O O Si O O O Hf Hf Hf Hf Hf Hf O Hf O Hf O O O O O Hf Hf O O O O Hf O O O Hf O O O O O Hf O O O O Hf Hf Hf Hf O O O O O O O O Hf O Hf O O O Hf O O O O Hf O O O O Hf O Hf O O Hf O Ac O Ac O Sn O O Ac O O Sn O O O O Sn O Sn O O O Ac", "tags": "1111011000111011111000110010011000100100011110010011110001100100001101111212212111112121222112222111121212112122121122111121122111221122222212221111111111111111111111", "positions_angstrom": [[9.912, 8.008, 12.191], [0.124, 9.443, 12.559], [1.208, 7.884, 15.739], [2.131, 6.991, 9.575], [8.864, 7.868, 6.539], [2.803, 9.816, 12.533], [1.202, 5.684, 9.971], [5.533, 2.681, 6.877], [7.373, 4.471, 6.237], [2.384, 2.802, 9.092], [2.172, 8.14, 16.997], [9.31, 4.357, 10.466], [4.562, 6.028, 11.974], [10.433, 10.126, 8.767], [3.956, 9.727, 10.237], [8.556, 0.914, 9.999], [9.448, 7.874, 10.616], [3.383, 1.8, 9.925], [8.126, 7.737, 9.649], [9.747, 3.645, 5.588], [7.304, 3.575, 8.681], [9.928, 2.061, 5.968], [3.108, 5.564, 12.5], [4.515, 7.692, 11.847], [4.35, 5.27, 8.996], [6.373, 3.944, 7.387], [2.142, 7.946, 10.87], [0.784, 9.171, 7.755], [3.167, 4.187, 8.877], [6.734, 5.685, 16.422], [0.66, 4.038, 12.14], [6.188, 0.344, 5.858], [8.029, 0.079, 7.703], [1.421, 7.861, 8.441], [0.459, 4.363, 10.577], [2.064, 2.247, 7.629], [4.922, 0.519, 8.21], [7.927, 0.925, 13.605], [10.311, 8.581, 6.618], [8.949, 4.845, 6.369], [3.718, 6.763, 9.076], [1.734, 1.122, 17.15], [5.754, 5.678, 12.972], [8.39, 4.739, 9.185], [4.521, 0.643, 9.751], [1.906, 10.106, 7.072], [2.13, 1.106, 6.495], [1.438, 9.956, 13.397], [5.07, 1.144, 6.71], [5.334, 5.141, 7.728], [7.324, 0.068, 10.7], [4.031, 3.653, 15.482], [5.932, 0.888, 10.519], [7.678, 6.126, 9.763], [7.746, 10.481, 6.097], [3.649, 1.097, 5.912], [9.071, 6.394, 5.864], [4.953, 5.225, 10.542], [8.836, 2.198, 13.038], [9.815, 1.931, 7.597], [0.899, 1.515, 5.497], [7.573, 0.018, 12.301], [9.45, 4.824, 7.926], [9.256, 0.728, 8.536], [8.181, 7.773, 8.024], [7.981, 8.925, 5.658], [6.7, 1.646, 14.342], [1.231, 0.966, 14.04], [8.751, 1.072, 5.38], [3.404, 8.79, 11.416], [7.218, 9.009, 10.14], [0.982, 3.043, 9.815], [1.863, 6.407, 20.9], [7.112, 9.112, 24.191], [7.024, 6.375, 19.883], [8.862, 6.528, 23.092], [5.359, 1.277, 23.089], [2.018, 2.26, 19.028], [5.36, 6.526, 23.093], [9.58, 4.057, 19.063], [5.67, 2.466, 15.865], [9.941, 4.726, 14.316], [0.187, 10.224, 20.469], [1.54, 3.925, 20.188], [1.858, 10.407, 24.56], [4.093, 1.078, 15.488], [0.115, 5.12, 22.612], [5.193, 6.241, 16.414], [0.111, 9.115, 24.191], [1.86, 6.527, 23.096], [0.107, 10.369, 22.607], [0.469, 9.271, 18.694], [8.896, 1.146, 21.083], [3.608, 10.364, 22.605], [0.111, 3.863, 24.193], [7.111, 2.39, 22.801], [1.858, 2.713, 24.617], [5.274, 6.016, 20.806], [5.405, 2.163, 19.121], [1.836, 9.034, 20.775], [6.686, 8.281, 19.692], [8.862, 7.964, 24.618], [0.093, 1.467, 19.124], [5.36, 10.405, 24.562], [7.431, 9.961, 20.46], [0.111, 7.645, 22.801], [8.019, 0.559, 18.78], [1.761, 3.57, 14.352], [8.858, 10.406, 24.566], [3.526, 10.213, 20.488], [8.862, 1.277, 23.091], [3.611, 9.113, 24.19], [0.084, 5.33, 20.338], [1.86, 7.967, 24.62], [3.765, 8.769, 19.119], [6.955, 4.204, 15.697], [7.112, 10.363, 22.606], [3.61, 7.639, 22.804], [9.103, 9.072, 20.756], [3.269, 5.989, 18.661], [5.473, 0.638, 20.733], [2.488, 2.201, 15.679], [0.11, 2.397, 22.798], [1.894, 7.815, 19.067], [6.946, 3.14, 19.878], [7.111, 7.64, 22.802], [8.857, 5.155, 24.563], [3.43, 5.069, 20.486], [1.96, 1.091, 20.869], [10.082, 8.195, 15.925], [5.36, 2.713, 24.615], [3.606, 5.112, 22.61], [8.683, 2.326, 19.557], [3.633, 0.938, 18.858], [7.108, 5.114, 22.607], [3.609, 2.39, 22.802], [5.358, 5.154, 24.565], [3.609, 3.861, 24.193], [8.862, 2.714, 24.619], [1.858, 1.279, 23.088], [5.93, 1.199, 17.387], [5.361, 7.964, 24.616], [7.11, 3.861, 24.191], [1.86, 5.156, 24.572], [4.635, 9.575, 16.92], [0.426, 6.367, 18.664], [7.856, 5.006, 13.195], [8.542, 7.758, 13.103], [1.421, 5.4, 13.489], [1.45, 6.309, 15.335], [1.718, 8.957, 14.643], [10.012, 0.221, 16.978], [10.134, 2.496, 15.929], [2.165, 3.658, 17.319], [10.488, 2.733, 13.948], [7.341, 5.809, 17.946], [3.868, 3.243, 19.861], [0.358, 6.798, 12.592], [8.753, 10.434, 14.628], [8.211, 8.433, 14.971], [7.803, 6.468, 15.415], [3.836, 4.894, 17.094], [5.264, 3.634, 17.689], [6.692, 9.019, 15.999], [8.766, 6.208, 20.864], [10.126, 4.879, 16.81]]}, "structure_after_r2SCAN": {"cell_angstrom": [10.5, 10.5, 30.0], "elements": "Si O Si Si Si O O O O Si O O Si O O O O O Si O O Si O O Si Si O Si O Si O O O O Si O O Si O Si O O O Si Si O Si Si Si O Si O O O Si O O O O O O O O Si O O O O O Si O O O Hf Hf Hf Hf Hf Hf O Hf O Hf O O O O O Hf Hf O O O O Hf O O O Hf O O O O O Hf O O O O Hf Hf Hf Hf O O O O O O O O Hf O Hf O O O Hf O O O O Hf O O O O Hf O Hf O O Hf O Ac O Ac O Sn O O Ac O O Sn O O O O Sn O Sn O O O Ac", "tags": "1111011000111011111000110010011000100100011110010011110001100100001101111212212111112121222112222111121212112122121122111121122111221122222212221111111111111111111111", "positions_angstrom": [[10.06, 7.88, 12.176], [0.374, 9.25, 12.587], [1.569, 7.673, 15.714], [2.136, 6.977, 9.566], [8.864, 7.868, 6.539], [3.034, 9.731, 12.505], [1.198, 5.675, 9.919], [5.533, 2.681, 6.877], [7.373, 4.471, 6.237], [2.384, 2.802, 9.092], [2.599, 7.86, 16.936], [9.338, 4.335, 10.477], [4.746, 5.98, 11.939], [10.433, 10.126, 8.767], [3.975, 9.665, 10.14], [8.546, 0.933, 9.984], [9.53, 7.837, 10.605], [3.385, 1.779, 9.921], [8.182, 7.717, 9.658], [9.747, 3.645, 5.588], [7.304, 3.575, 8.681], [9.928, 2.061, 5.968], [3.299, 5.575, 12.526], [4.687, 7.637, 11.739], [4.35, 5.27, 8.996], [6.373, 3.944, 7.387], [2.222, 7.882, 10.892], [0.784, 9.171, 7.755], [3.167, 4.187, 8.877], [7.198, 5.526, 16.467], [0.85, 3.957, 12.058], [6.188, 0.344, 5.858], [8.029, 0.079, 7.703], [1.421, 7.861, 8.441], [0.493, 4.344, 10.554], [2.064, 2.247, 7.629], [4.922, 0.519, 8.21], [8.286, 0.795, 13.552], [10.311, 8.581, 6.618], [8.949, 4.845, 6.369], [3.718, 6.763, 9.076], [2.358, 0.864, 17.081], [5.992, 5.622, 12.861], [8.405, 4.726, 9.199], [4.531, 0.617, 9.756], [1.906, 10.106, 7.072], [2.13, 1.106, 6.495], [1.692, 9.777, 13.405], [5.07, 1.144, 6.71], [5.334, 5.141, 7.728], [7.363, 0.038, 10.713], [4.44, 3.592, 15.426], [5.935, 0.817, 10.564], [7.718, 6.118, 9.764], [7.746, 10.481, 6.097], [3.649, 1.097, 5.912], [9.071, 6.394, 5.864], [5.008, 5.178, 10.49], [9.347, 1.892, 12.929], [9.815, 1.931, 7.597], [0.899, 1.515, 5.497], [7.714, -0.05, 12.287], [9.45, 4.824, 7.926], [9.256, 0.728, 8.536], [8.181, 7.773, 8.024], [7.981, 8.925, 5.658], [7.165, 1.714, 14.234], [1.491, 0.745, 14.1], [8.751, 1.072, 5.38], [3.542, 8.705, 11.351], [7.28, 8.991, 10.138], [0.953, 3.031, 9.74], [2.47, 6.111, 20.91], [7.737, 8.777, 24.181], [7.63, 6.06, 19.934], [9.487, 6.192, 23.082], [5.984, 0.941, 23.08], [2.614, 1.997, 19.009], [5.984, 6.19, 23.083], [10.178, 3.78, 19.088], [6.086, 2.332, 15.805], [10.249, 4.48, 14.332], [0.8, 9.946, 20.454], [2.162, 3.629, 20.21], [2.483, 10.072, 24.551], [4.52, 1.043, 15.34], [0.74, 4.784, 22.603], [5.678, 6.075, 16.499], [0.736, 8.779, 24.182], [2.484, 6.191, 23.087], [0.732, 10.033, 22.598], [1.053, 9.013, 18.689], [9.499, 0.875, 21.07], [4.233, 10.028, 22.596], [0.736, 3.527, 24.184], [7.736, 2.054, 22.792], [2.483, 2.377, 24.607], [5.876, 5.71, 20.825], [6.002, 1.889, 19.046], [2.44, 8.741, 20.764], [7.298, 7.956, 19.77], [9.486, 7.628, 24.609], [0.699, 1.194, 19.111], [5.984, 10.069, 24.552], [8.024, 9.668, 20.439], [0.736, 7.31, 22.792], [8.566, 0.306, 18.757], [2.124, 3.368, 14.192], [9.483, 10.07, 24.556], [4.136, 9.925, 20.454], [9.486, 0.942, 23.081], [4.236, 8.777, 24.18], [0.702, 5.033, 20.341], [2.485, 7.631, 24.61], [4.309, 8.522, 19.039], [7.391, 4.077, 15.695], [7.737, 10.027, 22.596], [4.234, 7.303, 22.794], [9.707, 8.814, 20.741], [3.822, 5.739, 18.703], [6.082, 0.355, 20.7], [2.908, 2.14, 15.637], [0.735, 2.061, 22.789], [2.464, 7.542, 19.059], [7.542, 2.89, 19.776], [7.736, 7.304, 22.793], [9.482, 4.819, 24.553], [4.032, 4.76, 20.494], [2.579, 0.794, 20.854], [10.457, 8.037, 15.936], [5.985, 2.377, 24.606], [4.231, 4.776, 22.6], [9.279, 2.037, 19.542], [4.225, 0.661, 18.825], [7.733, 4.778, 22.598], [4.234, 2.054, 22.792], [5.983, 4.818, 24.556], [4.234, 3.526, 24.183], [9.487, 2.378, 24.609], [2.482, 0.943, 23.078], [6.436, 1.013, 17.25], [5.986, 7.628, 24.607], [7.735, 3.525, 24.181], [2.485, 4.82, 24.563], [4.855, 9.488, 16.781], [0.985, 6.104, 18.683], [8.111, 4.912, 13.24], [8.706, 7.706, 13.107], [1.604, 5.236, 13.435], [1.724, 6.113, 15.267], [2.072, 8.751, 14.612], [10.607, 0.006, 16.943], [10.655, 2.338, 16.01], [2.694, 3.419, 17.352], [10.82, 2.528, 14.014], [7.906, 5.555, 17.959], [4.483, 2.941, 19.875], [0.391, 6.564, 12.536], [9.04, 10.291, 14.616], [8.524, 8.312, 15.004], [8.256, 6.334, 15.474], [4.316, 4.714, 17.094], [5.704, 3.395, 17.661], [6.919, 8.814, 15.896], [9.39, 5.908, 20.879], [10.404, 4.791, 16.847]]}, "run_times": ["melt and quench of 2 cells with the learned potential PET-MAD, 64 runs (166 atoms): 2,729 to 7,114 s each on 4 vCPUs (AMD EPYC, Intel Xeon).", "r²SCAN relaxation, 127 runs (166 atoms): 375 to 3,554 s each on 16 vCPUs (AMD EPYC, Intel Xeon).", "HSE06 single point, 3 runs (166 atoms): 745 to 1,917 s each on 16 vCPUs (AMD EPYC, Intel Xeon)."]}